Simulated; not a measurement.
{"formula": "Ba4O3", "space_group": "R-3m", "property": "surface energy and work function", "of": {"face": "(0 1 -1 5)", "termination": "Ba, with O at 0.53 Å beneath it as cut"}, "method": {"name": "r²SCAN+rVV10 on a slab", "program": "dft", "known_error": "In our r²SCAN tests, work functions were 0.2 eV too low on average and up to 0.7 (37 faces of 16 crystals), and five elements' mean surface energies within 21% of measurement; compounds' are untested."}, "notes": ["Those differ slightly, which adds to the error of any difference between the runs, and can by itself fail a check.", "The surface stress is rough: in our test on one face of a metal, it went from 0.8 to 1.9 N/m with the mesh and the thickness.", "Layers, chains or molecules can stay where the learned potential left them, with forces under the limit, so the outer atoms' moves are unsure.", "The cut breaks 10.4 Ba–O (2.62 to 2.87 Å) bonds per nm², for the two new faces together.", "The slab is bare and stoichiometric. A learned potential (PET-OMat) chose its cut and starting positions, from which r²SCAN+rVV10 relaxed it, with its middle held. A reconstruction may have been missed, and no other thickness was tried."], "values": {"surface_energy_J_per_m2": 0.44, "work_function_eV": 2.62, "tensile_surface_stress_averaged_over_directions_N_per_m": 0.9, "outer_atoms_move_out_from_slab_middle_A": {"Ba": 0.37}}, "structure": {"cell": {"a": 3.923, "c": 40.604}, "sites": [["Ba", "6c", 0, 0, 0.1139], ["Ba", "6c", 0, 0, 0.3712], ["O", "3a", 0, 0, 0], ["O", "6c", 0, 0, 0.252]], "relaxed_in": "r²SCAN+rVV10", "starting_structure": "a calculated one from the Alexandria database", "slab": {"atoms": 28, "thickness_A": 12.5, "surface_cell": {"a": 3.92, "b": 14.8, "gamma": 82.4}}}, "ground_state": {"method": "r²SCAN+rVV10", "program": "dft", "energy_above_hull_meV_per_atom": 44, "magnetic_order": "none"}, "run_times": {"this_property": ["The learned potential PET-OMat, first guess at the structure, which DFT may not use (7 atoms): 11 s on 4 vCPUs (AMD EPYC).", "The learned potential PET-OMat, screening and relaxations of candidate slabs, 3 runs (at most 112 atoms): from 82 s (1 face) to 4.4 min (13 faces) on 16 vCPUs, summing to 7.3 min.", "r²SCAN+rVV10 relaxation in a fixed cell (7 atoms, 100 k-points, cell with vacuum, 5 steps): 7 s on 4 vCPUs (AMD EPYC 9R45).", "r²SCAN+rVV10 relaxation in a fixed cell (28 atoms, 30 k-points, cell with vacuum, 6 steps): 71 s on 16 vCPUs (AMD EPYC).", "r²SCAN+rVV10 single point, 4 runs (7 atoms): from 7 s (196 k-points, cell with vacuum) to 1.9 min (1,176 k-points) on 4 vCPUs, summing to 3.9 min.", "r²SCAN+rVV10 single point (28 atoms, 56 k-points, cell with vacuum): 3.0 min on 16 vCPUs (Intel Xeon).", "r²SCAN+rVV10 relaxation in a fixed cell, 2 runs (28 atoms, 30 k-points, cell with vacuum): 74 s (9 steps) and 1.7 min (6 steps) on 16 vCPUs (Intel Xeon).", "r²SCAN+rVV10 single point, 2 runs (28 atoms, 56 k-points, cell with vacuum): 63 to 78 s each on 16 vCPUs (Intel Xeon).", "Together these used 4.7 vCPU-hours.", "These runs were for 4 cuts of its faces together."]}}